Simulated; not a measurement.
{"formula": "Ca2BiF", "space_group": "P2_1/c", "property": "point defect", "of": {"defect": "Sm on Ca's site", "site": ["Ca", "4e", 0.3574, 0.5064, 0.2185]}, "method": {"name": "HSE06 supercell at one k-point, with the atoms held where r²SCAN+rVV10 left them after a search in PBEsol, and corrected for its size, with the 4f electrons of Sm held in the core, as many as Sm³⁺ has", "program": "VASP 6.6.1, with our DFT code for the band gap and the permittivities, and pydefect 0.10.1 for the correction", "known_error": "This sort of defect wasn't checked systematically, but donors' levels deeper than 0.1 eV were 0.3 eV from measured ones on average, and anion vacancies' 0.5 eV; any level at which the 4f shell of Sm gains or loses an electron is missing, and so is any charge that needs one."}, "notes": ["Charges from +1 to −3 were calculated, in a supercell of 48 atoms whose images lie 9.7 Å apart. There, at one mean-value k-point, away from Γ, VASP relaxed 17 defect structures with PBEsol, and then, with r²SCAN+rVV10, the best at each charge that the defect held. A relaxation stops, often at its first step in the second functional, once it is predicted to gain under 4 meV more in the first or 8 meV in the second, and that gain is counted. One that runs out of steps may have up to 50 meV left. The size correction (after Kumagai and Oba) uses a static permittivity of 13 to 29 by axis. Of two sites it is on the one that is lowest at a charge of +1, by 0.31 eV in PBEsol. Its other charges were started only there, and on another site its levels may differ.", "The 4f electrons of Sm are held in the core, so any band edge, level or trapping that they would bring is left out.", "Only the nearest neighbours are listed, so longer bonds may be left out.", "A shallow level's depth isn't the hybrid's own, since the model takes its mass and permittivity from the study in r²SCAN.", "The remaining notes are on the crystal's structure and ground state.", "Without spin–orbit coupling, the gap in r²SCAN+rVV10 of a compound of Pb, Bi or Po can be far wider than the real one, as it is in PbTe and Bi₂Te₃.", "With spin–orbit coupling a gap in r²SCAN+rVV10 is usually too narrow, so it needn't be nearer the real one than the gap without."], "values": {"host_band_gap_eV": 1.56, "stable_charges": [1, 0], "transition_levels": [{"charges": "+1/0", "above_valence_band_eV": 1.54, "below_conduction_band_eV": 0.02, "kind": "shallow donor"}]}, "structure": {"cell": {"a": 9.001, "b": 6.67, "c": 7.064, "beta": 101.91}, "sites": [["Ca", "4e", 0.0428, 0.2398, 0.3807], ["Ca", "4e", 0.3574, 0.5064, 0.2185], ["Bi", "4e", 0.2821, 0.5113, 0.688], ["F", "4e", 0.0993, 0.0449, 0.6561]], "relaxed_in": "r²SCAN+rVV10", "starting_structure": "a calculated one from the Alexandria database"}, "ground_state": {"method": "r²SCAN+rVV10", "program": "our DFT code", "energy_above_hull_meV_per_atom": 18, "magnetic_order": "none"}, "notes_on_the_results": {"notes": ["VASP then ran HSE06 on four of the defect's structures and on the perfect cell, with the atoms held. Those are the states that were stable in r²SCAN or might become so, and the hybrid hasn't tested any other charge. The valence-band top is the perfect cell's highest level, moved by r²SCAN's step from its k-point to the true top, and the gap of 1.6 eV is HSE06's by our DFT code. These values leave out spin–orbit coupling, which narrows the ground state's gap by 0.42 eV.", "As the Fermi level rises through the gap, the defect's charge goes from +1 to 0. (+1/0) is shallow: no deeper state of its electron was found, and a hydrogen-like model with a calculated band mass of 0.52 free-electron masses binds it by roughly 0.022 eV. No negative state was found to be stable in the gap (though the crossing (+1/−1) lies only 0.12 eV inside the conduction band).", "Counting from the valence-band top, the study from r²SCAN+rVV10's energies, in the same gap, has (+1/0) at 1.44 eV.", "At a charge of +1, it has 1 F at 2.37 Å and 2 Bi at 3.11 to 3.23 Å, where Ca had 1 F at 2.30 Å and 2 Bi at 3.18 to 3.29 Å."]}, "run_times": {"this_property": ["Our DFT code, r²SCAN single point (16 atoms, 24 k-points): 14 s on 4 vCPUs (AMD EPYC).", "Our DFT code, r²SCAN single point (16 atoms, 90 k-points): 11 s on 16 vCPUs (AMD EPYC).", "Our DFT code, r²SCAN single point with band energies (16 atoms, 24 k-points, bands at 74 k-points): 17 s on 16 vCPUs (AMD EPYC).", "Our DFT code, r²SCAN single point with band energies, 3 runs (16 atoms): from 17 s (24 k-points, bands at 10 k-points) to 24 s (24 k-points, bands at 22 k-points) on 4 vCPUs (AMD EPYC), summing to 62 s.", "Our DFT code, HSE06 single point with band energies (16 atoms, 40 k-points, bands at 2 k-points): 2.1 min on 32 vCPUs (AMD EPYC).", "Our DFT code, r²SCAN DFPT Γ-point phonons, permittivity and Born charges with their ground state (16 atoms, 36 k-points, 100-point k-mesh for the density and further k-points of its own for the field's response): 2.0 min on 16 vCPUs (AMD EPYC).", "pydefect, finite-size charge corrections, 25 runs: 2 to 3 s each on 4 vCPUs (AMD EPYC), summing to 61 s.", "Its runs, timed or not, include those on the perfect crystal, and the semilocal search for the defect's structures."]}}